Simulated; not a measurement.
{"formula": "Li2SrNpBr8", "space_group": "P-1", "property": "relaxed structure and formation energy", "method": {"name": "r²SCAN+rVV10", "program": "dft", "known_error": "On compounds of Pa to Cm in our tests, with or without rVV10, it missed over 50 measured formation enthalpies by 0.07 to 0.08 eV per atom and 147 volumes by 2.2% on average."}, "notes": ["A learned potential took the relaxation's first steps, and DFT finished it. No distortion of lower symmetry was looked for, except any that an order of spins or orbitals brings, so the crystal may be unstable against one.", "The values with spin–orbit coupling rest on a further run, with no atom moved and the spins started along c. All the others leave it out. With Pa to Cm we haven't tested the coupling's effect on the formation energy against measurement, and it can differ much between functionals and between programs.", "The hull is built from a list of measured and predicted phases of these elements, in the same method. Most of those were relaxed by a learned potential and then loosely by DFT, which in a few left the potential's cell as it was.", "In our tests the cohesive energies of Th to Cm missed by up to 1 eV per atom.", "A label such as Br1 counts that element's sites, in the structure's order.", "Our list of phases has no other structure of this formula, so none was compared.", "A partly filled 5f shell has several states in r²SCAN, and a calculation can end in one that is up to 0.1 eV per atom above the lowest, with another gap and another ranking of the magnetic orders.", "The moments on neptunium are the spins alone, without the orbital moment, which opposes the spin and is usually as large or larger. The real moments on neptunium, and their order, may be quite different, or they may vanish.", "Neptunium has no stable isotope, so this crystal is radioactive.", "r²SCAN+rVV10 can choose the wrong magnetic order, or give one to a crystal that really has none."], "caution": "Some of these results are doubtful; see the notes after them.", "values": {"formation_energy_eV_per_atom": -1.825, "energy_above_hull_meV_per_atom": 53, "cohesive_energy_eV_per_atom": 3.65, "band_gap_eV": 1.6, "gap_is_direct": false, "least_direct_gap_eV": 1.63, "density_g_per_cm3": 4.26, "volume_Å3_per_atom": 31.78, "magnetic_order": "ferromagnetic", "kind_of_order_is_decided_in_this_method": false, "net_moment_μB_per_formula_unit": 3.0, "formation_energy_with_spin_orbit_eV_per_atom": -1.82, "band_gap_with_spin_orbit_eV": 1.51, "dimensions_of_bonding": 3, "is_polar": false, "nearest_neighbours_Å": {"Li–Br": 2.49, "Np–Br": 2.73, "Sr–Br": 2.99}, "neighbours": {"Li": "4 Br (2 at 2.49, 1 at 2.54 and 1 at 2.63 Å) [LiBr₄, with angles of 99 to 132°]", "Sr": "6 Br (2 at 2.99, 2 at 3.06 and 2 at 3.12 Å) [SrBr₆ octahedron, angles 78 to 102°]", "Np": "6 Br (2 at 2.73, 2 at 2.75 and 2 at 2.83 Å) [NpBr₆ octahedron]", "Br1": "1 Li at 2.63 Å, 1 Np at 2.83 Å and 1 Sr at 3.12 Å", "Br2": "1 Np at 2.75 Å and 1 Sr at 3.06 Å", "Br3": "1 Li at 2.54 Å and 1 Np at 2.73 Å", "Br4": "2 Li at 2.49 Å (81° apart) and 1 Sr at 2.99 Å"}, "shortest_distances_of_other_pairs_Å": {"Li–Li": 3.23}, "lowest_mixture_of_other_formulas": [{"formula": "Li2NpBr6", "space_group": "P-31c", "share_of_atoms": 0.75, "formation_energy_eV_per_atom": -1.696, "structure_is_by_analogy": true}, {"formula": "SrBr2", "space_group": "P4/n", "share_of_atoms": 0.25, "formation_energy_eV_per_atom": -2.424, "structure_is_from": "the Materials Project"}], "energy_above_that_mixture_meV_per_atom": 53}, "structure": {"cell": {"a": 6.744, "b": 6.924, "c": 8.801, "alpha": 71.39, "beta": 89.98, "gamma": 78.92}, "sites": [["Li", "2i", 0.4634, 0.3502, 0.176], ["Sr", "1a", 0, 0, 0], ["Np", "1b", 0, 0, 0.5], ["Br", "2i", 0.0975, 0.268, 0.2045], ["Br", "2i", 0.1267, 0.2333, 0.6681], ["Br", "2i", 0.3767, 0.7532, 0.5413], ["Br", "2i", 0.4164, 0.7361, 0.0663]], "relaxed_in": "r²SCAN+rVV10", "before_relaxation": {"source": "a calculated one from the Alexandria database", "space_group": "P-1", "cell": {"a": 7.011, "b": 7.352, "c": 8.976, "alpha": 71.37, "beta": 89.46, "gamma": 78.79}, "sites": [["Li", "2i", 0.4622, 0.3543, 0.1733], ["Sr", "1a", 0, 0, 0], ["Np", "1b", 0, 0, 0.5], ["Br", "2i", 0.1215, 0.2355, 0.2109], ["Br", "2i", 0.1246, 0.2169, 0.668], ["Br", "2i", 0.3573, 0.7515, 0.5552], ["Br", "2i", 0.3929, 0.7253, 0.0606]]}}, "notes_on_the_results": {"notes": ["The lowest orders that were compared lie within 1 meV per magnetic atom of each other, so in this method the crystal would order only below about 10 K, if at all, unless other pairs of spins couple more strongly.", "Through its 4 Br, Li shares an edge with 1 Li, and corners with 3 Sr and 2 Np. Through its 6 Br, Sr shares edges with 2 Np, and corners with 6 Li. Through its 6 Br, Np shares edges with 2 Sr, and corners with 4 Li.", "The formation energy is relative to bcc Li, fcc Sr (ferromagnetic in r²SCAN+rVV10, unlike the real metal; the moments lower that metal by about 8 meV per Sr atom), α-Np and solid Br₂.", "The magnetic order is undecided, since the lowest states are too close to rank with confidence.", "The band gap is indirect, from the zone-boundary point k = (0, 0.5, 0) to the zone-boundary point k = (0, 0, 0.5). Both edges of the gap belong to the majority spin. The least direct gap within one spin lies at the zone-boundary point k = (0, 0.5, 0). r²SCAN puts the filled 5f levels of neptunium too high and the empty ones too low, so the real gap may be much wider than r²SCAN's, as it was by 1.5 to 2 eV in our tests of three dioxides. Here k is in the reciprocal axes of the conventional cell."]}, "run_times": {"relaxation_and_ground_state": ["The learned potential PET-OMat, first guess at the structure, which DFT may not use (12 atoms): 8 s on 4 vCPUs (AMD EPYC).", "r²SCAN+rVV10 single point, 16 runs (spin-polarised): from 38 s (12 atoms, 24 k-points, light settings) to 3.2 min (24 atoms, 60 k-points) on 16 vCPUs (Intel Xeon), summing to 24 min.", "r²SCAN+rVV10 single point, 3 runs (12 atoms, 18 k-points, light settings): from 69 s to 3.5 min (spin-polarised) on 4 vCPUs (Intel Xeon), summing to 7.7 min.", "r²SCAN+rVV10 relaxation (12 atoms, 24 k-points, spin-polarised, 7 steps): 4.1 min on 16 vCPUs (Intel Xeon).", "r²SCAN+rVV10 single point with band energies, 4 runs (12 atoms, spin-polarised): from 91 s (18 k-points, bands at 16 k-points) to 3.8 min (120 k-points, bands at 15 k-points) on 16 vCPUs (Intel Xeon), summing to 11 min.", "r²SCAN+rVV10+SOC single point with band energies (12 atoms, 18 k-points, bands at 16 k-points): 2.2 min on 16 vCPUs (Intel Xeon).", "Together these used 12 vCPU-hours."]}}